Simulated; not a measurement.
{"formula": "RbNdIn2I6", "space_group": "R3", "property": "refractive index and optical absorption", "method": {"name": "r²SCAN+rVV10 by independent particles, moved to HSE06's gap, without excitons, local fields, phonons or spin–orbit coupling", "program": "our DFT code", "known_error": "We have no test with 4f electrons held in the core, and in our tests on 54 other crystals with direct gaps over 1.2 eV, it missed the refractive index measured below the gap by 3% on average."}, "notes": ["If p, d or f levels of I form a band edge, spin–orbit coupling mixes them, which can shrink the spread between polarisations. The 4f electrons of Nd are held in the core, so every transition from or to them is missing, and the real crystal can absorb light below these onsets.", "Spin–orbit coupling, which is left out, may lower the onsets.", "The onsets share the error of HSE06's gap. In our tests on six semiconductors with 4f electrons in the core, HSE06's gap was narrower than the measured one, mostly an edge of absorption, by 0.35 eV on average and by up to 0.6.", "The remaining notes are on the crystal's structure and ground state.", "Nd is calculated as trivalent, with its 4f electrons held in the core, so their moment and levels are left out. Its PAW file is pslibrary's, regenerated with an added f projector that was set by agreement with VASP.", "The ground state leaves out spin–orbit coupling, which may narrow its gap.", "The gap in r²SCAN+rVV10 is usually too narrow, but the 4f levels that are left out, above all Pr's and Tb's, can really lie inside a wide gap, and make the real one narrower still."], "caution": "The crystal's structure or ground state is in some doubt; see the notes after the results.", "values": {"refractive_index_at_long_wavelengths": 2.13, "electronic_permittivity": 4.54, "refractive_index_at_589_nm": 2.29, "refractive_index_at_589_nm_by_polarisation": {"across c": 2.31, "along c": 2.23}, "birefringence_at_long_wavelengths": 0.046, "birefringence_at_589_nm": 0.08, "abbe_number": 8.3, "onset_of_direct_absorption_at_1_per_μm_eV": 2.98, "onset_above_band_gap_eV": 0.11, "onset_of_direct_absorption_at_10_per_μm_eV": 3.22, "direct_absorption_at_589_nm_per_μm": 0, "efficiency_of_an_ideal_solar_cell_0.5_μm_thick_by_direct_absorption_percent": 4.6}, "structure": {"cell": {"a": 8.675, "c": 21.574}, "sites": [["Rb", "3a", 0, 0, 0], ["Nd", "3a", 0, 0, 0.479], ["In", "3a", 0, 0, 0.2757], ["In", "3a", 0, 0, 0.7963], ["I", "9b", 0.0146, 0.3885, 0.2236], ["I", "9b", 0.0329, 0.7372, 0.3864]], "relaxed_in": "r²SCAN+rVV10", "starting_structure": "a calculated one from the Alexandria database"}, "ground_state": {"method": "r²SCAN+rVV10", "program": "our DFT code", "energy_above_hull_meV_per_atom": 78, "magnetic_order_without_4f_moments": "none"}, "notes_on_the_results": {"notes": ["Every transition is moved up by 0.44 eV, which makes the least direct gap 2.96 eV, as in HSE06. The band gap in HSE06 is 2.87 eV, and without phonons nothing is absorbed between the two.", "The transition across r²SCAN+rVV10's least direct gap, at Γ, is allowed: its Kane energy 2|p|²/m is 1.24 eV, as a mean over polarisations (1.9 across c and 0.00 along c). That is summed over the 2 transitions within about 0.03 eV of the lowest.", "Some polarisation reaches 1 per μm at 2.97 eV, and at 3.18 eV all of them do, a spread of 0.22 eV. By axis, it is first reached at 2.97 eV across c and 3.18 eV along c.", "Up to 10 eV, the mean ε₂, smoothed by 0.1 eV, has peaks of 4.0 at 3.4 eV, 4.9 at 4.7 eV, 6.8 at 5.2 eV and 5.6 at 6.4 eV.", "Sunlight (AM1.5G) offers 2.6 mA/cm² above the band gap of 2.87 eV, of which a film 500 nm thick on a mirror, with no reflection at its front, absorbs 1.9 by direct transitions. With only the radiative loss of a perfect absorber with that gap, a film's efficiency would be 4.6%.", "The remaining notes are on the crystal's structure and ground state.", "The crystal's relaxation moved far from the starting structure."]}, "run_times": {"this_property": ["Our DFT code, HSE06 single point with band energies (10 atoms, 3×3×3 k-mesh, bands at 3 k-points): 2.6 min on 16 vCPUs (Intel Xeon).", "Our DFT code, r²SCAN+rVV10 single point with independent-particle optics (10 atoms, 50 k-points, 156 bands, k·p interpolation between the k-points): 99 s on 4 vCPUs (Intel Xeon).", "Our DFT code, r²SCAN+rVV10 single point with independent-particle optics (10 atoms, 50 k-points, 1 k-point for the optics, 34 empty bands): 69 s on 4 vCPUs (Intel Xeon).", "Together these used 54 vCPU-minutes."]}}